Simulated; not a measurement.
{"formula": "Ta2CuGa3", "space_group": "P6_3/mmc", "property": "optical response and colour of a metal", "method": {"name": "r²SCAN", "program": "dft", "known_error": "In our tests on 21 metals, its reflectance near 633 nm missed the measured one by 4 percentage points in the median, but by 19 to 28 in copper, TiN and AuAl₂, and in an earlier test by 38 in VN."}, "notes": ["The spectrum is that of independent particles, without local fields or spin–orbit coupling. The free electrons' damping isn't calculated, but taken as 0.1 eV. The transitions between bands are smeared by 0.1 eV, and their lifetimes, which would smooth peaks and dips, are left out.", "A reflectance is a flat surface's at normal incidence, and the colour is that of its mirror reflection in daylight. They and ε are means over polarisations. The film is free-standing and has that mean ε, and the sunlight is AM1.5G. The sphere is far smaller than the wavelength, and a value for a range is a mean over photon energy.", "The lowest plasmon is taken as the first energy at which ε₁ rises through zero with an ε₂ under 2, or under 5 if that zero is sharp. The strongest peak of energy loss can lie far higher. Over 8 eV ε₁ often grazes zero, so the plasmon can be many eV wide, and another zero could have counted. Its energy hasn't been tested against measurement."], "values": {"unscreened_plasma_energy_of_free_electrons_eV": 2.63, "least_unscreened_plasma_energy_over_polarisations_eV": 2.31, "polarisation_of_plasmon_and_onset": "along c", "lowest_plasmon_eV": 18.14, "interband_onset_eV": null, "reflectance_percent": {"450 nm": 49, "550 nm": 52, "633 nm": 50, "650 nm": 50}, "permittivity_at_633_nm": {"ε1": 9.7, "ε2": 21}, "interband_ε2": {"0.5 eV": 50, "0.75 eV": 42, "1 eV": 35, "1.25 eV": 29, "1.5 eV": 25, "2 eV": 21, "3 eV": 17, "5 eV": 15}, "colour_CIELAB": {"L*": 77, "a*": -2, "b*": 2, "C*": 3}, "sunlight_absorbed_by_an_opaque_piece_percent": 46, "daylight_through_a_10_nm_film_percent": 19, "width_of_hyperbolic_range_eV": 0.0, "absorption_of_a_small_sphere_in_water_um2_per_um3": {"400 to 700 nm": 11, "700 to 1350 nm": 4.5}, "mean_interband_ε2_from_800_to_2500_nm": 35}, "structure": {"cell": {"a": 5.053, "c": 7.937}, "sites": [["Ta", "4f", "1/3", "2/3", 0.0669], ["Cu", "2a", 0, 0, 0], ["Ga", "6h", 0.8299, 0.6598, 0.25]], "relaxed_in": "r²SCAN", "starting_structure": "a calculated one from the Alexandria database"}, "ground_state": {"method": "r²SCAN", "program": "dft", "energy_above_hull_meV_per_atom": 0, "magnetic_order": "none"}, "notes_on_the_results": {"notes": ["The free electrons' plasma energy is 2.63 eV (2.3 across c and 3.2 along c). The plasmon is given for light polarised along c, where the crystal conducts best. That polarisation's ε₁ first rises through zero at 0.63 eV, but with an ε₂ of 53 that is too damped to count as a plasmon. The lowest zero that is sharp, or has little loss, is the plasmon at 18.14 eV.", "Up to 8 eV, the mean ε₂ of the transitions between bands has a local peak of 17 at 4.6 eV. For light polarised along c, the ε₂ of the transitions between bands is already over 1 at 0.3 eV, the lowest energy that is looked at, so no onset is given. A clear window, in which it stays under 1 just above the plasmon, is looked for only where the plasmon lies under 5 eV.", "The absorption of a small sphere of it in water has no strong, clear peak between 0.5 and 5 eV, but rises to 33 μm² per μm³ by 5 eV. The sphere's plasmon needs ε₁ near −3.5 and a small ε₂.", "From 5.03 eV to 5.40 eV, ε₁ is negative for one polarisation and positive for another, and that is the widest of several such stretches. But to count as hyperbolic it has to be larger in size than ε₂ in both, and no such range is 0.05 eV wide. Within that stretch it comes nearest at 5.16 eV, where ε is 1.5 + 14i across c and −1.8 + 16i along c."]}, "run_times": {"this_property": ["r²SCAN single point with independent-particle optics (12 atoms, 486 k-points, 159 bands, k·p interpolation between the k-points): 2.0 min on 4 vCPUs (Intel Xeon)."]}}